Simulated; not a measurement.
{"formula": "Sr2MnAlS5", "space_group": "P1", "property": "magnetic ground state among collinear orders", "method": {"name": "r²SCAN", "program": "dft", "known_error": "On insulators without a U in our tests, it told rightly whether a magnet has a net moment or is an antiferromagnet in 124 of 135, missed measured ordered moments by 0.4 μB on average, and gave an order to 9 of 22 that really have none. Its competing phases and elements may have used one too. Put on one zero, their energies agreed within 0.13 meV per atom in nine of ten, but about one magnetic run in fifty ended in another state."}, "notes": ["The moments are spins alone, and a site's is that within a sphere whose radius is about 0.4 of its atom's shortest bond.", "A label such as Mn2 counts that element's sites, in the structure's order."], "caution": "Some of these results are doubtful; see the notes after them.", "values": {"magnetic_order": "antiferromagnetic", "kind_of_order_is_decided_in_this_method": true, "net_moment_μB_per_formula_unit": 0.0, "site_moments_μB": {"Mn2": [3.66, -3.66], "Mn4": [3.67, -3.67], "Mn1": [3.66, -3.66], "Mn3": [3.67, -3.67], "S2": [0.07, -0.07], "S3": [0.07, -0.07], "S19": [0.05, -0.05], "S20": [0.05, -0.05], "S5": [0.04, -0.04], "S15": [0.04, -0.04], "S7": [0.04, -0.04], "S17": [0.04, -0.04]}, "list_of_orders_from_another_structure_or_filling": [{"order": "parallel spins", "energy_meV_per_magnetic_atom": 0}, {"order": "spins opposed in none of the Mn–Mn pairs at 3.87 Å, half at 6.55 Å and none at 8.70 Å", "energy_meV_per_magnetic_atom": 2.3}, {"order": "spins opposed in none of the Mn–Mn pairs at 3.87 Å, all at 6.55 Å and none at 8.70 Å", "energy_meV_per_magnetic_atom": 6.5}, {"order": "spins opposed in none of the Mn–Mn pairs at 3.87 Å, none at 6.55 Å and all at 8.70 Å", "energy_meV_per_magnetic_atom": 8.5}, {"order": "the ground state's order (spins opposed in half of the Mn–Mn pairs at 3.87 Å, 1/4 at 6.55 Å and 1/4 at 8.70 Å)", "energy_meV_per_magnetic_atom": 14.4}, {"order": "spins opposed in all of the Mn–Mn pairs at 3.87 Å, half at 6.55 Å and half at 8.70 Å", "energy_meV_per_magnetic_atom": 31}]}, "structure": {"cell": {"a": 7.757, "b": 8.669, "c": 12.789, "alpha": 86.47, "beta": 74.04, "gamma": 77.08}, "sites": [["Sr", "1a", 0, 0, 0], ["Sr", "1a", 0.0532, 0.4961, 0.135], ["Sr", "1a", 0.1859, 0.9649, 0.6352], ["Sr", "1a", 0.3848, 0.4614, 0.4999], ["Sr", "1a", 0.5001, 0.9999, 0.9999], ["Sr", "1a", 0.5531, 0.4966, 0.1352], ["Sr", "1a", 0.6862, 0.9648, 0.6351], ["Sr", "1a", 0.8846, 0.4612, 0.5001], ["Mn", "1a", 0.2762, 0.312, 0.7851], ["Mn", "1a", 0.3168, 0.1492, 0.2851], ["Mn", "1a", 0.7751, 0.312, 0.7868], ["Mn", "1a", 0.816, 0.1492, 0.2867], ["Al", "1a", 0.0778, 0.863, 0.3819], ["Al", "1a", 0.3937, 0.5981, 0.8819], ["Al", "1a", 0.5773, 0.8632, 0.3819], ["Al", "1a", 0.8941, 0.5981, 0.8819], ["S", "1a", 0.0488, 0.7276, 0.5341], ["S", "1a", 0.1019, 0.312, 0.6607], ["S", "1a", 0.1427, 0.1491, 0.1607], ["S", "1a", 0.1882, 0.6154, 0.7791], ["S", "1a", 0.2332, 0.423, 0.3115], ["S", "1a", 0.2973, 0.7334, 0.0341], ["S", "1a", 0.3295, 0.0382, 0.8115], ["S", "1a", 0.3806, 0.8456, 0.2791], ["S", "1a", 0.3962, 0.348, 0.937], ["S", "1a", 0.4546, 0.1133, 0.437], ["S", "1a", 0.5488, 0.7279, 0.5341], ["S", "1a", 0.6022, 0.3115, 0.6599], ["S", "1a", 0.6427, 0.1496, 0.1599], ["S", "1a", 0.6882, 0.6148, 0.7794], ["S", "1a", 0.7333, 0.423, 0.3117], ["S", "1a", 0.7975, 0.7335, 0.0341], ["S", "1a", 0.8294, 0.0381, 0.8117], ["S", "1a", 0.8801, 0.8466, 0.2794], ["S", "1a", 0.8966, 0.3483, 0.9376], ["S", "1a", 0.9556, 0.1129, 0.4375]], "relaxed_in": "r²SCAN", "starting_structure": "a calculated one from the Alexandria database"}, "ground_state": {"method": "r²SCAN", "program": "dft", "energy_above_hull_meV_per_atom": 52}, "notes_on_the_results": {"notes": ["By their coarse meshes of k-points, the list's energies can be several meV off.", "The runs in the list of orders had another structure, spin state or filling of the orbitals than the ground state, so their energies don't measure the coupling of its spins.", "The crystal's structure is within 0.1 Å of space group Cc.", "The crystal's relaxation began in space group Cmc2_1 with 18 atoms in the primitive cell, and didn't keep that symmetry.", "Spins are opposed in half of the Mn1–Mn3 pairs at 3.88 Å and in half of the Mn2–Mn4 pairs at 3.88 Å. The spins form (100) layers 3.6 Å apart, two up and two down.", "This is the lowest state found from eight collinear starts. The list's distances and energies, per Mn, are from rougher runs with fewer k-points, on the structure to which parallel spins first relaxed. With the two compared states relaxed and with the full k-points, this state lies 11.8 meV per Mn below parallel spins. The list leaves out further states, from +9.1 up. In the list, the states at 0, +2.3, +6.5, +8.5 and +31 are metals.", "This order ends lower than in the list, after a relaxation that strains the crystal by up to 1.9% and shifts atoms by up to 0.30 Å.", "Parallel spins gain 69 meV per Mn by a distortion that changes the crystal's symmetry, to which an opposed order led, and the comparison allows for that.", "Without a U, the gap in r²SCAN of a compound with moments on an open d shell can be several times too narrow."]}}